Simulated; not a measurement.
{"formula": "LiThAlSi2", "space_group": "I-4m2", "property": "electric field gradients and quadrupole couplings", "method": {"name": "r²SCAN", "program": "dft", "known_error": "In our tests on 74 crystals, 83 quadrupole couplings of various elements lay typically 10% from the measured ones, and within 25% four times in five, though small ones can be far off."}, "notes": ["The gradients are for atoms at rest. Vzz is the tensor's principal value of largest size. A coupling is the size of eQVzz/h, for the isotope's tabulated quadrupole moment Q (Stone, IAEA, INDC(NDS)-0833, 2021).", "Spin–orbit coupling is left out, which can move the gradients at and beside Th. In our tests it moved some heavy elements' by next to nothing, and Bi's in Bi₂Se₃ by over half.", "We haven't compared a gradient at Th with measurement, so the known error doesn't cover it."], "caution": "Some of these results are doubtful; see the notes after them.", "values": {"sites": {"Li": {"Vzz_1e21_V_per_m2": -0.08, "asymmetry": 0.0, "isotope": "7Li", "quadrupole_coupling_size_MHz": 0.073, "highest_NQR_line_MHz": 0.037}, "Th": {"Vzz_1e21_V_per_m2": 22.5, "asymmetry": 0.0, "isotope": "229Th", "quadrupole_coupling_size_MHz": 1689, "highest_NQR_line_MHz": 507}, "Al": {"Vzz_1e21_V_per_m2": -0.13, "asymmetry": 0.0, "Vzz_axis": "along c", "isotope": "27Al", "quadrupole_coupling_size_MHz": 0.465, "highest_NQR_line_MHz": 0.139}, "Si": {"Vzz_1e21_V_per_m2": 4.0, "asymmetry": 0.8}}}, "structure": {"cell": {"a": 4.083, "c": 11.083}, "sites": [["Li", "2a", 0, 0, 0], ["Th", "2c", 0, 0.5, 0.25], ["Al", "2b", 0, 0, 0.5], ["Si", "4f", 0, 0.5, 0.6401]], "relaxed_in": "r²SCAN", "starting_structure": "a calculated one from the Alexandria database"}, "ground_state": {"method": "r²SCAN", "program": "dft", "energy_above_hull_meV_per_atom": 0, "magnetic_order": "none"}, "notes_on_the_results": {"notes": ["By Löwdin's projections, Al's p orbital along the axis of Vzz holds 0.72 electrons, and the two across it 0.75 each on average. These counts move charge from anions to cations, so they compare only between sites with like neighbours, and to about 0.03 electron. In our tests an imbalance of under 0.2 electron followed the gradient poorly.", "At Li, Th and Si, a coarser mesh of k-points may change the gradient by up to a quarter, or by 0.04 × 10²¹ V/m² where it is small.", "Where the asymmetry is near 1, Vzz's sign and axis say little."]}, "run_times": {"this_property": ["r²SCAN single point with electric field gradients, 2 runs (5 atoms): 8 s (2,048 k-points) and 13 s (4,000 k-points) on 4 vCPUs (AMD EPYC).", "r²SCAN single point (5 atoms, 864 k-points): 5 s on 4 vCPUs (AMD EPYC).", "Together these used 1.7 vCPU-minutes."]}}